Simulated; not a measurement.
{"formula": "ZrTaTe4", "space_group": "P-3m1", "property": "Bader charges", "method": {"name": "r²SCAN+rVV10, with Bader's analysis of the density", "program": "our DFT code", "known_error": "In our tests on over 100 crystals, our DFT code's and VASP's mean charges of an element differed by 0.01 e in the median, and by about 0.3 e at most, in perchlorates, where our DFT code's match a calculation with all the electrons."}, "notes": ["Sites are numbered by element in the order of the structure's list, and are given only where an element's atoms differ by 0.05 e or more.", "A Bader charge is not an oxidation state: in a salt it's usually smaller, and in an alloy it also counts how the atoms share the space.", "Our own script averages the atoms' charges, and gives any maximum of the density on a bond between two like atoms of a non-metal or metalloid to those atoms.", "Electrons between the atoms, as in an electride, count as an atom's unless the density has a maximum there.", "The values leave out spin–orbit coupling."], "structure": {"cell": {"a": 3.831, "c": 13.618}, "sites": [["Zr", "1a", 0, 0, 0], ["Ta", "1b", 0, 0, 0.5], ["Te", "2d", "1/3", "2/3", 0.1355], ["Te", "2d", "1/3", "2/3", 0.6277]], "relaxed_in": "r²SCAN+rVV10", "starting_structure": "a calculated one from the Materials Project"}, "values": {"mean_charges_e": {"Zr": 1.69, "Ta": 1.34, "Te": -0.76}, "charges_of_unlike_sites_e": {"Te1": -0.87, "Te2": -0.65}, "mean_basin_volumes_Å3": {"Zr": 14.7, "Ta": 16.3, "Te": 35.5}}, "ground_state": {"method": "r²SCAN+rVV10", "program": "our DFT code", "energy_above_hull_meV_per_atom": 43, "magnetic_order": "none"}, "run_times": {"this_property": ["Our DFT code, r²SCAN+rVV10 single point with Bader charges (6 atoms, 676 k-points): 17 s on 4 vCPUs (AMD EPYC)."]}}